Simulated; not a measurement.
{"formula": "SrCo(CO3)2", "space_group": "P-1", "property": "surface energy and band edges", "of": {"face": "(0 1 1)", "termination": "O, with O at 0.37 Å and C at 0.82 Å beneath it as cut"}, "method": {"name": "r²SCAN+U (U = 2.3 eV on Co) on a slab, with HSE06 for the band edges that are marked so", "program": "dft", "known_error": "Magnets with a gap are untested, and on ten faces of other crystals ionisation energies were on average 0.8 eV too low in r²SCAN and 0.4 eV off in HSE06, and up to 1.7 and 1.1 too low. No slab in those tests had a U."}, "notes": ["The slab was started in the crystal's magnetic order, and no other was tried at the face.", "The band edges are the crystal's own, and leave out the face's states in the gap.", "The moments are sizes, for each element's outermost atoms, however deep those lie. Each is within a sphere whose radius is about 0.4 of its atom's shortest bond, so a change in that bond at the face changes the value by that alone.", "The cut breaks 5.1 Co–O (2.10 Å) and 5.1 Sr–O (2.54 Å) bonds per nm², for the two new faces together.", "The slab is bare and stoichiometric. A learned potential (PET-OMat) chose its cut and starting positions, from which r²SCAN+U relaxed it, with its middle held. A reconstruction may have been missed.", "The remaining notes are on the crystal's structure and ground state.", "The crystal's structure is within 0.1 Å of space group R-3.", "In our tests on oxides, the gap in r²SCAN with a U missed measured ones by 0.5 eV on average, and was about as often too wide as too narrow.", "r²SCAN+U can choose the wrong magnetic order, or give one to a crystal that really has none.", "With a U, an order of the d orbitals can distort a crystal far more than it really does."], "caution": "Some of these results are doubtful; see the notes after them.", "structure": {"cell": {"a": 4.904, "b": 4.908, "c": 6.219, "alpha": 90.47, "beta": 112.91, "gamma": 119.58}, "sites": [["Sr", "1a", 0, 0, 0], ["Co", "1g", 0, 0.5, 0.5], ["C", "2i", 0.4783, 0.2378, 0.7183], ["O", "2i", 0.2352, 0.5293, 0.2756], ["O", "2i", 0.2485, 0.2903, 0.7236], ["O", "2i", 0.4325, 0.9569, 0.7242]], "relaxed_in": "r²SCAN+U (U = 2.3 eV on Co)", "starting_structure": "a guess, made by putting other elements into a known structure and scaling its cell", "slab": {"atoms": 120, "thickness_A": 17.9, "surface_cell": {"a": 4.9, "b": 15.91, "gamma": 90.0}}}, "values": {"surface_energy_J_per_m2": 0.47, "ionisation_energy_eV": 5.88, "electron_affinity_eV": 2.33, "ionisation_energy_hse06_eV": 6.5, "electron_affinity_hse06_eV": 1.73, "gap_at_face_eV": 3.41, "empty_surface_states_below_conduction_bottom_eV": 0.14, "tensile_surface_stress_averaged_over_directions_N_per_m": 1.3, "outer_atoms_move_out_from_slab_middle_A": {"O": -0.26}, "moment_within_spheres_of_topmost_atoms_μB": {"Co": 2.6}, "their_moment_within_spheres_in_the_crystal_μB": {"Co": 2.65}}, "ground_state": {"method": "r²SCAN+U", "program": "dft", "energy_above_hull_meV_per_atom": 26, "magnetic_order": "antiferromagnetic"}, "notes_on_the_results": {"notes": ["In HSE06 the crystal and the slab may have their open shells in different states, so its band edges are less sure.", "In the slab's middle, the orbitals that have a U started from the crystal's own filling. Near its faces they went on from a thinner slab's, which had started from that too. The free atoms were slightly shaken. Some or all of the outer Co ions ended in another filling than the crystal's. The outer ions' other fillings weren't searched, and one may lie lower.", "The remaining notes are on the crystal's structure and ground state.", "The crystal's relaxation began in space group R-3 with 10 atoms in the primitive cell, and didn't keep that symmetry."]}, "run_times": {"this_property": ["The learned potential PET-OMat, first guess at the structure, which DFT may not use (20 atoms): 10 s on 4 vCPUs (Intel Xeon).", "The learned potential PET-OMat, screening and relaxations of candidate slabs, 4 runs: from 2.1 min (at most 96 atoms, 1 face) to 10 min (at most 96 atoms, 12 faces) on 16 vCPUs, summing to 19 min.", "r²SCAN+U relaxation in a fixed cell, 9 runs (spin-polarised): from 24 s (20 atoms, 81 k-points, 6 steps) to 14 min (80 atoms, 8 k-points, cell with vacuum, 8 steps) on 16 vCPUs, summing to 37 min.", "r²SCAN+U single point, 12 runs (spin-polarised): from 8 s (20 atoms, 81 k-points) to 4.8 min (120 atoms, 9 k-points, cell with vacuum) on 16 vCPUs, summing to 17 min.", "r²SCAN+U single point with band energies, 4 runs (spin-polarised): from 4 s (20 atoms, 40 k-points, bands at 1 k-point) to 13 min (120 atoms, 10 k-points, bands at 22 k-points, cell with vacuum) on 16 vCPUs, summing to 23 min.", "r²SCAN+U single point with band energies (20 atoms, 24 k-points, bands at 1 k-point, spin-polarised): 16 s on 4 vCPUs (Intel Xeon).", "HSE06 single point with band energies (20 atoms, 24 k-points, bands at 3 k-points, spin-polarised): 2.3 min on 16 vCPUs (Intel Xeon).", "HSE06 single point (80 atoms, 3 k-points, spin-polarised, cell with vacuum): 3.6 h on 16 vCPUs (Intel Xeon).", "HSE06 single point, 2 runs (80 atoms, 4 k-points, spin-polarised, cell with vacuum): 3.7 to 4.4 h each on 32 vCPUs (Intel Xeon).", "Together these used 342 vCPU-hours.", "These runs were for 3 cuts of its faces together."]}}